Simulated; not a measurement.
{"formula": "Ca2LaNi9", "space_group": "R-3m", "property": "Bader charges", "method": {"name": "r²SCAN, with Bader's analysis of the density", "program": "our DFT code", "known_error": "In our tests on over 100 crystals, our DFT code's and VASP's mean charges of an element differed by 0.01 e in the median, and by about 0.3 e at most, in perchlorates, where our DFT code's match a calculation with all the electrons."}, "notes": ["Sites are numbered by element in the order of the structure's list, and are given only where an element's atoms differ by 0.05 e or more.", "A Bader charge is not an oxidation state: in a salt it's usually smaller, and in an alloy it also counts how the atoms share the space.", "Our own script averages the atoms' charges, and gives any maximum of the density on a bond between two like atoms of a non-metal or metalloid to those atoms.", "Electrons between the atoms, as in an electride, count as an atom's unless the density has a maximum there."], "caution": "The crystal's structure or ground state is in some doubt; see the notes after the results.", "values": {"mean_charges_e": {"Ca": 1.26, "La": 1.41, "Ni": -0.44}, "charges_of_unlike_sites_e": {"Ni1": -0.6, "Ni2": -0.27, "Ni3": -0.46}, "mean_basin_volumes_Å3": {"Ca": 12.4, "La": 19.3, "Ni": 14.4}}, "structure": {"cell": {"a": 4.988, "c": 24.218}, "sites": [["Ca", "6c", 0, 0, 0.1419], ["La", "3a", 0, 0, 0], ["Ni", "3b", 0, 0, 0.5], ["Ni", "6c", 0, 0, 0.3324], ["Ni", "18h", 0.1655, 0.8345, 0.4146]], "relaxed_in": "r²SCAN", "starting_structure": "a calculated one from the Open Quantum Materials Database"}, "ground_state": {"method": "r²SCAN", "program": "our DFT code", "energy_above_hull_meV_per_atom": 0, "magnetic_order": "ferromagnetic", "kind_of_order_is_decided_in_this_method": false}, "notes_on_the_results": {"notes": ["The remaining notes are on the crystal's structure and ground state.", "The magnetic order is undecided, since the lowest states are too close to rank with confidence. DFT often gives a metal weak moments that the real one lacks, so this one's may not be real."]}, "run_times": {"this_property": ["Our DFT code, r²SCAN single point with Bader charges (12 atoms, 512 k-points, spin-polarised): 47 s on 16 vCPUs (AMD EPYC)."]}}